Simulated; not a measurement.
{"formula": "V2O2IBr", "space_group": "Pmm2", "property": "effective masses", "method": {"name": "r²SCAN+U+rVV10 without spin–orbit coupling or phonons, as the bare bands' conductivity masses, averaged over each edge's carriers at 300 K", "program": "The DFT code and BoltzTraP2 26.3.1"}, "notes": ["The layers lie in the ab plane.", "A carrier's mass is the harmonic mean over directions.", "The distance to the next band is the least at one k-point, among the states within 0.1 eV of the edge.", "The moments are held in their order, which a real crystal may have lost at 300 K. Another order, even of nearly the same energy, can halve or double a heavy mass.", "Values are capped at 50 mₑ. A heavier mass is only rough, and the interpolation's noise can make it far too light.", "The magnetic cell is 4 times as large as the crystal's primitive cell. That folds the bands, so the next band can be the same one, brought from another wavevector.", "These masses can depend strongly on the U, and with the same U two codes differed by a quarter in one of our tests. Real carriers in such a crystal may hop as small polarons, which are left out.", "The remaining notes are on the crystal's structure and ground state.", "In our tests on oxides, the gap in r²SCAN with a U missed measured ones by 0.5 eV on average, and was about as often too wide as too narrow.", "r²SCAN+U+rVV10 can choose the wrong magnetic order, or give one to a crystal that really has none."], "caution": "Some of these results are doubtful; see the notes after them.", "structure": {"cell": {"a": 3.512, "b": 3.785, "c": 8.728}, "sites": [["V", "1a", 0, 0, 0], ["V", "1d", 0.5, 0.5, 0.1994], ["O", "1b", 0, 0.5, 0.0616], ["O", "1c", 0.5, 0, 0.1371], ["I", "1b", 0, 0.5, 0.4365], ["Br", "1c", 0.5, 0, 0.7895]], "relaxed_in": "r²SCAN+U+rVV10 (U = 1 eV on V)", "starting_structure": "a calculated one from the Open Quantum Materials Database"}, "values": {"electron_mass_mₑ": 3.3, "electron_masses_by_direction_mₑ": {"along b": 1.7, "along a": 3.1, "along c": "over 50"}, "electron_mass_within_layers_mₑ": 2.2, "electron_density_of_states_mass_mₑ": 4.7, "effective_density_of_conduction_states_at_300_K_per_cm3": 2.6e+20, "distance_to_the_next_conduction_band_of_its_spin_eV": 0.11, "hole_mass_mₑ": 0.77, "hole_masses_by_direction_mₑ": {"along b": 0.36, "along a": 0.93, "along c": "over 50"}, "hole_mass_within_layers_mₑ": 0.51, "hole_density_of_states_mass_mₑ": 1.9, "effective_density_of_valence_states_at_300_K_per_cm3": 6.7e+19, "distance_to_the_next_valence_band_of_its_spin_eV": 0.51}, "ground_state": {"method": "r²SCAN+U+rVV10", "program": "dft", "energy_above_hull_meV_per_atom": 43, "magnetic_order": "antiferromagnetic"}, "notes_on_the_results": {"notes": ["Electrons: 1.72 mₑ along b, 3.10 along a and 1100 along c, with a harmonic mean of 3.31. Within the layers the mass runs from 1.72 mₑ along b to 3.10 along a, with a harmonic mean of 2.21. Their density-of-states mass, with all bands and valleys, is 4.71 mₑ. At the edge's own wavevector, the next band of its spin lies 0.17 eV higher. Among the states within 0.1 eV of the edge, that vertical distance falls to about 0.11 eV.", "Holes: 0.36 mₑ along b, 0.93 along a and 7900 along c, with a harmonic mean of 0.77. Within the layers the mass runs from 0.36 mₑ along b to 0.93 along a, with a harmonic mean of 0.51. Their density-of-states mass, with all bands and valleys, is 1.93 mₑ. At the edge's own wavevector, the next band of its spin lies 0.61 eV lower. Among the states within 0.1 eV of the edge, that vertical distance falls to about 0.51 eV.", "The gap of these bands, 0.60 eV, is well under HSE06's, 1.60, but HSE06 can overstate the gaps of such compounds, so either may be the nearer.", "The real crystal may be a metal, without these band edges.", "The remaining notes are on the crystal's structure and ground state.", "In its magnetic order, a distortion shifts atoms by up to 0.02 Å, which is averaged out in the structure that is given."], "on_the_method": {"known_error": "We have no test on magnets or on bands as narrow as its electrons', whose masses depend strongly on the functional and the U, and whose real carriers often hop as small polarons."}}, "run_times": {"this_property": ["r²SCAN+U+rVV10 single point with band energies, 7 runs (24 atoms, 96 k-points, spin-polarised): from 41 s (bands at 1 k-point) to 6.5 min (bands at 247 k-points) on 16 vCPUs (Intel Xeon), summing to 25 min.", "BoltzTraP2, band interpolation and Boltzmann transport (24 atoms, 10 bands, 674 irreducible k-points): 17 s on 4 vCPUs (AMD EPYC).", "Together these used 6.6 vCPU-hours."]}}